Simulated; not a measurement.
{"formula": "Ca3MnNi8", "space_group": "R3m", "property": "magnetic ground state among collinear orders", "method": {"name": "r²SCAN", "program": "dft", "known_error": "On metals of V to Ni other than oxides and halides in our tests, it told rightly whether a magnet has a net moment or is an antiferromagnet in 82 of 96, made strong magnets' net moments 14% too large on average, and gave moments to 13 of 22 that have no magnetic order. Its competing phases and elements may have used any of our builds. Put on one zero, their energies agreed within 0.13 meV per atom in nine of ten, but about one magnetic run in fifty ended in another state."}, "notes": ["The moments are spins alone, and a site's is that within a sphere whose radius is about 0.4 of its atom's shortest bond.", "A label such as Ca1 counts that element's sites, in the structure's order.", "Moments that are too large can reverse the polarisation's sign, as they do in iron.", "In our tests r²SCAN made most magnetic metals' net moments too large, a few by over half. A weak moment can be several times too large, and even a large one may not be real."], "caution": "Some of these results are doubtful; see the notes after them.", "structure": {"cell": {"a": 4.946, "c": 24.306}, "sites": [["Ca", "3a", 0, 0, 0], ["Ca", "3a", 0, 0, 0.1268], ["Ca", "3a", 0, 0, 0.5054], ["Mn", "3a", 0, 0, 0.6283], ["Ni", "3a", 0, 0, 0.3139], ["Ni", "3a", 0, 0, 0.8145], ["Ni", "9b", 0.1654, 0.8346, 0.9008], ["Ni", "9b", 0.1696, 0.8304, 0.3947]], "relaxed_in": "r²SCAN", "starting_structure": "a calculated one from the Alexandria database"}, "values": {"magnetic_order": "ferromagnetic", "kind_of_order_is_decided_in_this_method": true, "net_moment_μB_per_formula_unit": 7.1, "magnetisation_T": 0.48, "site_moments_μB": {"Ca1": -0.04, "Ca2": -0.04, "Mn": 4.2, "Ni1": 0.54, "Ni2": 0.27, "Ni3": 0.47, "Ni4": 0.39}, "spin_polarisation_at_fermi_level_percent": -50, "list_of_orders": [{"order": "parallel spins", "energy_meV_per_magnetic_atom": 0}, {"order": "spins opposed in none of the Mn–Mn pairs at 4.95 Å and all at 8.59 Å", "energy_meV_per_magnetic_atom": 7.1}, {"order": "spins opposed in 1/3 of the Mn–Mn pairs at 4.95 Å and 1/6 at 8.59 Å", "energy_meV_per_magnetic_atom": 29}, {"order": "spins opposed in 2/3 of the Mn–Mn pairs at 4.95 Å and 2/3 at 8.59 Å", "energy_meV_per_magnetic_atom": 50}]}, "ground_state": {"method": "r²SCAN", "program": "dft", "energy_above_hull_meV_per_atom": 37}, "notes_on_the_results": {"notes": ["By their coarse meshes of k-points, the list's energies can be several meV off.", "The polarisation is averaged over about 0.1 eV, and is negative since it favours the minority spin.", "This is the lowest state found from six collinear starts. The list's distances and energies, per magnetic atom, are from rougher runs with fewer k-points, on the structure relaxed from parallel spins. With the full k-points, and relaxed only where that promised a gain, the best other state lies 7.2 meV per magnetic atom higher. The list leaves out further states, from +62 up. The atoms that count as magnetic here are all of the Mn and 1/8 of the Ni."]}}